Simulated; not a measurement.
{"material": "amorphous SiO₂/largely crystalline HfO₂ with an oxide layer of 75% Dy and 25% Na", "family": "dipole layers between amorphous silica and largely crystalline hafnia", "design": {"dopant": "Na", "codopant": "Dy", "share": 75}, "added_cations_1e14_per_cm2": {"Dy": 5.44, "Na": 1.81}, "method": "Learned potentials made this structure. NEP89 quenched the two films, and PET-MAD relaxed them, and then, with every mass set to 25 u, melted the middle of the stack at 5000 K, held it at 3200 K for 4.5 ps, cooled it to 1400 K in 9 ps and then to 100 K, and relaxed it. r²SCAN in our DFT code at 500 eV (PAW, Γ point, dipole correction) then relaxed it for up to 12 steps, towards 0.12 eV/Å. Atoms tagged 0 stayed where the potentials put them, and those tagged 2 moved as one body. The undoped stacks' and crystalline oxides' values were calculated beforehand in our DFT code, with the same PAW files. A threshold shift is the vacuum step of a blank, which is the same stack with a layer of HfO₂, less this stack's. The learned potential is poor for open 4f shells, so it melted Y in place of Dy, and only the DFT relaxation tells the two apart. There Dy is trivalent, with its 4f electrons held in the core, so their levels are left out of the gap.", "check_against_measurements": "This method missed its check: for six elements, differences between mean shifts were 0.32 V off, where 0.25 was allowed and predicting no change gives 0.44. That supports a large change's direction, and not its size. The other quantities are unchecked. Measured with Dy alone, in other stacks: about −0.25 V from a 1 nm cap, of which an unknown share reached the interface (Van Elshocht et al., Journal of Vacuum Science and Technology B 27, 209, 2009). No measured shift was compared for Na.", "limits": "There is no silicon channel, gate metal or fixed charge, and the layer was put at the interface by hand. The potentials have no explicit long-range electrostatics. PET-MAD's energies favour large dipoles more than r²SCAN's do, so it probably exaggerates differences between layers. The slab's free faces can set its gap. The melt's height is fixed by an assumed volume for each oxide, which the added thickness mostly repeats.", "note": "This is one small glass. Its step scatters from glass to glass by 0.6 to 1.2 V, depending on the layer, so only the mean of many is a prediction. A state's shares are as our DFT code divides it among the atoms, and another division would give other shares.", "caution": "Some of these results are doubtful; see the notes after them.", "zero_of_the_shifts": "The blank only adds HfO₂ to HfO₂, which should shift nothing, yet its vacuum step lies 0.26 ± 0.05 V from that of the stack with no layer, for an unknown cause. So the zero of these shifts is unsure by about that much, and those from the blank were mostly more negative than the measured ones.", "threshold_shift_of_all_cells_V": {"mean": -0.84, "standard_error": 0.089, "cells": 127, "mean_from_the_stack_with_no_layer": -0.579}, "r2SCAN": {"vacuum_step_hafnia_less_silica_eV": -2.052, "slab_gap_eV": 3.26, "highest_filled_state_shares": {"O": 0.95, "Si": 0.04, "Hf": 0.0, "Na": 0.0, "Dy": 0.01}, "lowest_empty_state_shares": {"O": 0.39, "Si": 0.0, "Hf": 0.61, "Na": 0.0, "Dy": 0.0}, "threshold_shift_V": 0.434, "largest_force_left_eV_per_angstrom": 0.265, "dopants": {"Dy": {"effective_coordination_number": 5.65, "oxygen_bond_angstrom": 2.277, "share_of_its_oxygens_on_Si": 0.61, "share_of_its_oxygens_on_Hf": 0.55}, "Na": {"effective_coordination_number": 4.55, "oxygen_bond_angstrom": 2.36, "share_of_its_oxygens_on_Si": 0.89, "share_of_its_oxygens_on_Hf": 0.11}}, "Si_O_Si_bridges": 39, "oxygens_on_one_Si": 18, "O_O_bonds": 0}, "structure_from_the_learned_potentials": {"cell_angstrom": [10.5, 10.5, 29.0], "elements": "O O O O O O Si Si O Si Si O Si Si O O O Si O O O O O Si O Si O O O O O O Si O O Si Si Si O Si O O O O Si O O O Si O O Si Si Si O Si O O O Si O Si O O O Si O O O Si O O O Hf O Hf O O Hf O O O O O Hf Hf O O O O O O Hf O Hf O O O O Hf O O O O O O Hf Hf Hf Hf O O Hf O O O Hf Hf O O O Hf O O O Hf Hf Hf O Hf O O O Hf Hf O O Hf O O O O O Hf Na Dy O O Dy Dy O O Dy Na Dy O Dy O O O O O", "tags": "010010110101110000001111100001100101110110010101000011100010001111111111211221122212122212112112111122211112121122222122212122222121121112112111111111111111111111", "positions_angstrom": [[6.141, 8.973, 7.429], [0.467, 1.864, 12.214], [9.391, 1.949, 9.189], [10.166, 5.298, 6.383], [0.897, 7.918, 10.113], [6.963, 2.756, 8.542], [8.327, 3.208, 9.294], [2.496, 1.554, 15.627], [1.742, 6.793, 5.611], [4.225, 8.811, 10.669], [8.683, 5.002, 6.989], [8.868, 0.435, 11.242], [8.744, 4.173, 12.011], [3.889, 6.862, 15.829], [5.403, 3.307, 6.584], [3.148, 7.397, 7.788], [1.824, 9.548, 8.112], [3.17, 6.574, 6.383], [3.683, 3.306, 8.562], [4.172, 9.455, 9.178], [6.591, 9.19, 14.771], [9.141, 0.537, 13.741], [8.163, 5.624, 12.381], [3.566, 3.336, 10.266], [4.231, 7.178, 10.381], [0.199, 6.823, 6.133], [8.494, 9.266, 6.705], [4.538, 7.1, 5.655], [6.724, 8.22, 5.134], [4.052, 2.302, 11.473], [5.644, 1.278, 13.422], [7.877, 6.436, 6.768], [0.592, 8.653, 8.699], [1.955, 3.368, 10.477], [10.077, 9.801, 9.183], [9.037, 0.418, 9.618], [1.322, 8.465, 11.593], [6.839, 7.814, 15.508], [7.638, 0.006, 8.943], [7.122, 6.853, 11.939], [7.883, 8.226, 12.051], [3.407, 5.007, 6.635], [8.854, 4.558, 8.563], [10.251, 4.256, 11.496], [5.357, 8.448, 6.072], [8.418, 3.412, 13.395], [4.016, 9.436, 6.414], [5.423, 9.39, 11.487], [8.147, 7.855, 5.923], [7.968, 3.675, 6.304], [6.979, 1.038, 6.596], [7.304, 10.127, 7.417], [4.437, 2.304, 13.128], [5.182, 5.931, 9.971], [3.446, 5.505, 16.586], [4.506, 4.257, 7.55], [0.11, 7.644, 7.535], [5.345, 5.358, 8.464], [6.665, 6.338, 10.434], [3.329, 9.028, 7.863], [9.567, 7.525, 5.155], [6.842, 2.643, 6.932], [7.895, 3.472, 10.818], [3.305, 0.347, 16.312], [2.823, 9.068, 11.457], [10.048, 0.543, 12.411], [4.378, 4.696, 10.7], [1.52, 4.692, 18.207], [5.903, 6.536, 12.955], [1.056, 3.357, 11.834], [1.223, 7.374, 12.738], [3.137, 1.807, 14.142], [10.474, 3.502, 23.864], [3.458, 9.499, 18.0], [3.219, 8.218, 16.422], [10.472, 10.192, 22.339], [5.223, 9.074, 22.052], [8.45, 5.312, 17.85], [5.417, 6.412, 19.72], [5.222, 6.352, 21.852], [5.223, 3.822, 22.042], [6.97, 3.503, 23.862], [6.982, 5.061, 20.253], [8.722, 9.078, 22.046], [6.825, 9.165, 18.615], [6.972, 4.941, 22.332], [10.475, 6.308, 23.804], [10.47, 1.059, 23.816], [5.204, 2.753, 17.744], [1.722, 9.072, 22.047], [10.427, 5.252, 20.28], [4.884, 8.079, 18.772], [1.722, 7.6, 23.436], [3.465, 10.412, 20.07], [3.711, 4.071, 18.042], [8.723, 3.827, 22.05], [7.515, 8.076, 17.001], [1.61, 0.073, 18.155], [5.499, 6.879, 15.72], [9.373, 6.784, 16.543], [5.23, 1.101, 21.855], [8.722, 6.355, 21.85], [3.469, 8.748, 23.866], [7.0, 10.451, 20.196], [7.211, 7.562, 19.784], [3.148, 2.582, 19.41], [7.062, 3.711, 17.782], [1.722, 2.353, 23.441], [8.652, 6.101, 19.743], [5.222, 7.602, 23.439], [10.355, 3.982, 15.893], [5.522, 5.167, 18.173], [10.475, 4.939, 22.333], [3.473, 6.306, 23.808], [1.727, 6.35, 21.85], [10.471, 8.75, 23.863], [3.472, 10.187, 22.338], [0.123, 9.185, 18.353], [6.972, 6.309, 23.807], [6.973, 8.751, 23.865], [8.724, 1.107, 21.855], [1.791, 1.175, 19.847], [1.724, 3.82, 22.046], [10.338, 8.666, 16.438], [3.474, 3.5, 23.863], [3.473, 4.938, 22.333], [8.722, 7.605, 23.434], [5.224, 2.355, 23.437], [3.475, 1.058, 23.807], [8.844, 1.241, 19.527], [1.718, 1.1, 21.858], [9.97, 7.251, 18.64], [7.962, 6.675, 15.072], [6.973, 10.193, 22.34], [0.515, 2.989, 17.43], [0.009, 10.338, 20.212], [7.209, 3.427, 15.853], [8.723, 2.354, 23.441], [8.733, 10.097, 18.331], [0.167, 2.336, 19.422], [6.977, 1.06, 23.815], [0.85, 1.49, 15.789], [3.49, 5.447, 19.931], [1.577, 6.189, 19.565], [3.634, 5.915, 12.485], [1.375, 8.22, 14.702], [1.914, 8.057, 18.882], [7.265, 2.466, 19.404], [9.058, 2.283, 15.144], [6.969, 10.066, 12.737], [0.447, 6.439, 15.418], [2.583, 3.001, 16.525], [1.829, 4.792, 15.002], [5.463, 0.642, 15.649], [5.247, 1.448, 19.594], [3.059, 6.709, 14.457], [6.654, 4.818, 14.115], [9.046, 2.251, 17.51], [4.802, 3.809, 13.622], [1.827, 4.044, 13.046], [0.488, 9.732, 12.284], [5.361, 10.405, 17.954]]}, "structure_after_r2SCAN": {"cell_angstrom": [10.5, 10.5, 29.0], "elements": "O O O O O O Si Si O Si Si O Si Si O O O Si O O O O O Si O Si O O O O O O Si O O Si Si Si O Si O O O O Si O O O Si O O Si Si Si O Si O O O Si O Si O O O Si O O O Si O O O Hf O Hf O O Hf O O O O O Hf Hf O O O O O O Hf O Hf O O O O Hf O O O O O O Hf Hf Hf Hf O O Hf O O O Hf Hf O O O Hf O O O Hf Hf Hf O Hf O O O Hf Hf O O Hf O O O O O Hf Na Dy O O Dy Dy O O Dy Na Dy O Dy O O O O O", "tags": "010010110101110000001111100001100101110110010101000011100010001111111111211221122212122212112112111122211112121122222122212122222121121112112111111111111111111111", "positions_angstrom": [[6.141, 8.973, 7.429], [0.478, 1.861, 12.38], [9.391, 1.949, 9.189], [10.166, 5.298, 6.383], [1.002, 7.923, 10.104], [6.963, 2.756, 8.542], [8.33, 3.2, 9.274], [2.722, 1.186, 15.401], [1.742, 6.793, 5.611], [4.323, 8.81, 10.657], [8.683, 5.002, 6.989], [8.863, 0.482, 11.232], [8.925, 4.125, 11.855], [4.569, 6.398, 15.636], [5.403, 3.307, 6.584], [3.148, 7.397, 7.788], [1.824, 9.548, 8.112], [3.17, 6.574, 6.383], [3.683, 3.306, 8.562], [4.172, 9.455, 9.178], [7.074, 8.825, 14.721], [9.204, 0.422, 13.707], [8.496, 5.618, 12.184], [3.682, 3.236, 10.248], [4.29, 7.168, 10.39], [0.199, 6.823, 6.133], [8.494, 9.266, 6.705], [4.538, 7.1, 5.655], [6.724, 8.22, 5.134], [4.329, 2.231, 11.394], [5.779, 1.081, 13.404], [7.877, 6.436, 6.768], [0.592, 8.653, 8.699], [2.092, 3.011, 10.461], [10.077, 9.801, 9.183], [9.036, 0.416, 9.608], [1.435, 8.539, 11.567], [7.487, 7.442, 15.378], [7.638, 0.006, 8.943], [7.396, 6.802, 11.816], [8.13, 8.197, 11.765], [3.407, 5.007, 6.635], [8.854, 4.558, 8.563], [10.373, 4.067, 11.178], [5.357, 8.448, 6.072], [8.686, 3.399, 13.268], [4.016, 9.436, 6.414], [5.552, 9.325, 11.461], [8.147, 7.855, 5.923], [7.968, 3.675, 6.304], [6.979, 1.038, 6.596], [7.304, 10.127, 7.417], [4.654, 2.164, 13.042], [5.209, 5.891, 9.989], [4.135, 5.016, 16.371], [4.506, 4.257, 7.55], [0.11, 7.644, 7.535], [5.345, 5.358, 8.464], [6.714, 6.228, 10.417], [3.329, 9.028, 7.863], [9.567, 7.525, 5.155], [6.842, 2.643, 6.932], [7.9, 3.451, 10.801], [3.385, -0.236, 15.715], [2.943, 9.121, 11.463], [10.07, 0.506, 12.364], [4.335, 4.682, 10.706], [2.125, 4.313, 18.036], [6.35, 6.538, 13.009], [1.136, 3.227, 11.737], [1.456, 7.505, 12.782], [3.238, 1.796, 13.966], [11.052, 3.051, 23.689], [3.997, 8.951, 17.942], [3.989, 7.742, 16.333], [11.051, 9.741, 22.163], [5.801, 8.623, 21.876], [9.014, 4.901, 17.715], [6.003, 5.965, 19.585], [5.8, 5.901, 21.677], [5.802, 3.371, 21.867], [7.549, 3.052, 23.686], [7.586, 4.627, 20.078], [9.301, 8.626, 21.87], [7.349, 8.734, 18.426], [7.551, 4.49, 22.157], [11.053, 5.857, 23.628], [11.049, 0.608, 23.64], [5.744, 2.31, 17.587], [2.3, 8.621, 21.872], [10.996, 4.796, 20.109], [5.45, 7.666, 18.729], [2.3, 7.149, 23.26], [4.01, 9.962, 19.938], [4.267, 3.63, 17.908], [9.302, 3.376, 21.874], [8.096, 7.662, 16.889], [2.21, -0.403, 17.975], [6.197, 6.378, 15.588], [10.124, 6.186, 16.289], [5.809, 0.65, 21.679], [9.301, 5.904, 21.674], [4.048, 8.297, 23.69], [7.554, 10.003, 20.014], [7.789, 7.148, 19.602], [3.723, 2.142, 19.303], [7.609, 3.31, 17.662], [2.301, 1.902, 23.265], [9.237, 5.71, 19.552], [5.8, 7.15, 23.263], [10.772, 3.941, 15.853], [6.058, 4.736, 18.059], [11.053, 4.488, 22.157], [4.052, 5.855, 23.632], [2.305, 5.898, 21.674], [11.049, 8.298, 23.687], [4.051, 9.735, 22.162], [0.648, 8.755, 18.168], [7.55, 5.858, 23.631], [7.551, 8.299, 23.689], [9.302, 0.656, 21.679], [2.345, 0.734, 19.651], [2.303, 3.369, 21.87], [10.956, 8.21, 16.283], [4.052, 3.049, 23.687], [4.052, 4.487, 22.157], [9.3, 7.154, 23.259], [5.802, 1.904, 23.261], [4.053, 0.607, 23.632], [9.361, 0.832, 19.368], [2.297, 0.649, 21.682], [10.634, 6.794, 18.476], [8.662, 6.371, 14.891], [7.551, 9.742, 22.164], [0.93, 2.733, 17.269], [0.579, 9.898, 20.043], [7.612, 3.253, 15.709], [9.301, 1.903, 23.266], [9.296, 9.72, 18.151], [0.712, 1.876, 19.178], [7.555, 0.609, 23.639], [1.087, 1.316, 15.639], [4.059, 5.006, 19.787], [2.135, 5.758, 19.417], [3.063, 6.003, 12.08], [2.149, 7.995, 14.754], [2.514, 7.622, 18.761], [7.769, 2.021, 19.308], [9.426, 2.233, 14.952], [7.151, 9.862, 12.732], [1.358, 6.085, 15.388], [3.014, 2.48, 16.478], [2.577, 4.352, 14.805], [5.706, 0.273, 15.556], [5.781, 1.001, 19.426], [3.708, 6.343, 14.276], [6.922, 4.67, 14.004], [9.435, 2.026, 17.356], [4.995, 3.645, 13.625], [1.876, 4.087, 12.846], [0.546, 9.804, 12.033], [5.81, 9.965, 17.757]]}, "notes_on_the_results": {"known_limit": "Where our DFT code holds a lanthanide's 4f shell in the core, it uses pslibrary's PAW files with an added f projector. That projector was set by agreement with VASP, so a repeat in VASP isn't wholly independent. "}, "run_times": ["melt and quench of 2 cells with the learned potential PET-MAD, 64 runs (162 atoms): 2,286 to 7,151 s each on 4 vCPUs (AMD EPYC, Intel Xeon).", "r²SCAN relaxation in our DFT code, 127 runs (162 atoms): 120 to 1,140 s each on 16 vCPUs (AMD EPYC, Intel Xeon).", "HSE06 single point in our DFT code, 4 runs (162 atoms): 818 to 1,476 s each on 16 vCPUs (Intel Xeon)."]}